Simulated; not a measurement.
{"formula": "YPd3Ga4", "space_group": "P4/mmm", "property": "relaxed structure and formation energy", "method": {"name": "r²SCAN", "program": "dft", "known_error": "On alloys and other crystals with few anions or none in our tests, it missed measured formation enthalpies by 0.05 eV per atom and volumes by 1.5% on average. Its competing phases and elements may have used any of our builds. Put on one zero, their energies agreed within 0.13 meV per atom in nine of ten, but about one magnetic run in fifty ended in another state."}, "notes": ["A learned potential took the relaxation's first steps, and DFT finished it. No distortion of lower symmetry was looked for, except any that an order of spins or orbitals brings, so the crystal may be unstable against one.", "The hull is built from a list of measured and predicted phases of these elements, in the same method. Most of those were relaxed by a learned potential and then loosely by DFT, which in a few left the potential's cell as it was.", "In our tests the cohesive energies of 22 transition metals missed by 0.4 eV per atom on average, and a compound carries its elements' errors in proportion.", "The states at the Fermi level are averaged over about 0.1 eV.", "A label such as Pd1 counts that element's sites, in the structure's order.", "The formation energy is relative to hcp Y (ferromagnetic in r²SCAN, unlike the real metal; the moments lower that metal by about 40 meV per Y atom), fcc Pd (ferromagnetic in r²SCAN, unlike the real metal; the moments lower that metal by about 10 meV per Pd atom) and α-Ga.", "Our list of phases has no other structure of this formula, so none was compared."], "structure": {"cell": {"a": 4.137, "c": 8.469}, "sites": [["Y", "1a", 0, 0, 0], ["Pd", "1b", 0, 0, 0.5], ["Pd", "2h", 0.5, 0.5, 0.1551], ["Ga", "4i", 0, 0.5, 0.3232]], "relaxed_in": "r²SCAN", "before_relaxation": {"source": "a guess, made by putting other elements into a known structure and scaling its cell", "space_group": "P4/mmm", "cell": {"a": 4.222, "c": 8.313}, "sites": [["Y", "1a", 0, 0, 0], ["Pd", "1b", 0, 0, 0.5], ["Pd", "2h", 0.5, 0.5, 0.1604], ["Ga", "4i", 0, 0.5, 0.327]]}}, "values": {"formation_energy_eV_per_atom": -0.633, "energy_above_hull_meV_per_atom": 125, "cohesive_energy_eV_per_atom": 4.11, "band_gap_eV": 0.0, "states_at_fermi_level_per_eV_per_atom": 0.46, "unenhanced_sommerfeld_coefficient_mJ_per_K2_per_mol_of_atoms": 1.09, "density_g_per_cm3": 7.87, "volume_Å3_per_atom": 18.12, "magnetic_order": "none", "dimensions_of_bonding": 3, "is_polar": false, "nearest_neighbours_Å": {"Pd–Ga": 2.51, "Y–Pd": 3.21}, "neighbours": {"Y": "8 Pd at 3.21 Å and 8 Ga at 3.43 Å", "Pd1": "8 Ga at 2.55 Å [cube]", "Pd2": "4 Ga at 2.51 Å, 1 Pd at 2.63 Å and 4 Y at 3.21 Å", "Ga": "4 Pd (2 at 2.51 and 2 at 2.55 Å), 5 Ga (4 at 2.93 and 1 at 2.99 Å) and 2 Y at 3.43 Å"}, "lowest_mixture_of_other_formulas": [{"formula": "Y2Pd3Ga5", "space_group": "Ibam", "share_of_atoms": 0.625, "formation_energy_eV_per_atom": -0.82, "structure_is_from": "Alexandria"}, {"formula": "PdGa", "space_group": "P2_13", "share_of_atoms": 0.375, "formation_energy_eV_per_atom": -0.656, "structure_is_from": "the Materials Project"}], "energy_above_that_mixture_meV_per_atom": 125}, "notes_on_the_results": {"notes": ["No lower state came from starting with parallel spins."]}, "run_times": {"relaxation_and_ground_state": ["The learned potential PET-MAD, first guess at the structure, which DFT may not use (8 atoms): 16 s on 4 vCPUs (AMD EPYC).", "r²SCAN single point, 5 runs (8 atoms): from 8 s (216 k-points, light settings) to 16 s (576 k-points) on 4 vCPUs (AMD EPYC), summing to 57 s.", "r²SCAN relaxation (8 atoms, 294 k-points, 6 steps): 20 s on 4 vCPUs (AMD EPYC).", "r²SCAN relaxation (8 atoms, 576 k-points, 5 steps): 11 s on 16 vCPUs (AMD EPYC).", "r²SCAN single point with band energies (8 atoms, 294 k-points, bands at 160 k-points): 18 s on 4 vCPUs (AMD EPYC).", "Together these used 10 vCPU-minutes."]}}